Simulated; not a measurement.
{"formula": "SrPdP2O7", "space_group": "Imma", "property": "relaxed structure and formation energy", "method": {"name": "r²SCAN", "program": "dft", "known_error": "On oxides and halides in our tests, it missed measured formation enthalpies by 0.07 eV per atom and volumes by 1% on average. Its competing phases and elements may have used one too. Put on one zero, their energies agreed within 0.13 meV per atom in nine of ten, but about one magnetic run in fifty ended in another state."}, "notes": ["A learned potential took the relaxation's first steps, and DFT finished it. No distortion of lower symmetry was looked for, except any that an order of spins or orbitals brings, so the crystal may be unstable against one.", "The hull is built from a list of measured and predicted phases of these elements, in the same method. Most of those were relaxed by a learned potential and then loosely by DFT, which in a few left the potential's cell as it was.", "In our tests the cohesive energies of 22 transition metals missed by 0.4 eV per atom on average, and a compound carries its elements' errors in proportion.", "A label such as O1 counts that element's sites, in the structure's order."], "caution": "Some of these results are doubtful; see the notes after them.", "values": {"formation_energy_eV_per_atom": -2.363, "energy_above_hull_meV_per_atom": 0, "cohesive_energy_eV_per_atom": 5.32, "band_gap_eV": 0.93, "gap_is_direct": true, "least_direct_gap_eV": 0.93, "density_g_per_cm3": 4.09, "volume_Å3_per_atom": 13.58, "magnetic_order": "none", "dimensions_of_bonding": 3, "is_polar": false, "nearest_neighbours_Å": {"P–O": 1.48, "Pd–O": 2.03, "Sr–O": 2.47}, "neighbours": {"Sr": "6 O (2 at 2.47 and 4 at 2.60 Å) [SrO₆ octahedron, angles 82 to 98°; 4 more O at 3.41 Å]", "Pd": "4 O at 2.03 Å and 2 Pd at 2.99 Å [PdO₄ square]", "P": "4 O (1 at 1.48, 2 at 1.55 and 1 at 1.61 Å)", "O1": "2 P at 1.61 Å (125° apart)", "O2": "1 P at 1.48 Å and 1 Sr at 2.47 Å", "O3": "1 P at 1.55 Å, 1 Pd at 2.03 Å (P–O–Pd 117°) and 1 Sr at 2.60 Å"}, "lowest_mixture_of_other_formulas": [{"formula": "SrP2O6", "space_group": "P2_1/c", "share_of_atoms": 0.818, "formation_energy_eV_per_atom": -2.736, "structure_is_from": "the Materials Project"}, {"formula": "PdO", "space_group": "P4_2/mmc", "share_of_atoms": 0.182, "formation_energy_eV_per_atom": -0.586, "structure_is_from": "the Materials Project"}], "energy_above_that_mixture_meV_per_atom": -19}, "structure": {"cell": {"a": 5.973, "b": 13.434, "c": 7.449}, "sites": [["Sr", "4a", 0, 0, 0], ["Pd", "4c", 0.25, 0.25, 0.25], ["P", "8h", 0, 0.1437, 0.553], ["O", "4e", 0, 0.25, 0.6533], ["O", "8h", 0, 0.0629, 0.6891], ["O", "16j", 0.2147, 0.1416, 0.4372]], "relaxed_in": "r²SCAN", "before_relaxation": {"source": "a calculated one from the Alexandria database", "space_group": "Imma", "cell": {"a": 6.108, "b": 13.559, "c": 7.506}, "sites": [["Sr", "4a", 0, 0, 0], ["Pd", "4c", 0.25, 0.25, 0.25], ["P", "8h", 0, 0.1436, 0.5523], ["O", "4e", 0, 0.25, 0.6519], ["O", "8h", 0, 0.064, 0.6904], ["O", "16j", 0.2125, 0.1406, 0.4371]]}}, "notes_on_the_results": {"notes": ["Through its 6 O, Sr shares corners with 4 Pd and 6 P. Through its 4 O, Pd shares corners with 4 Sr and 4 P. Through its 4 O, P shares corners with 3 Sr, 2 Pd and 1 P (P–O–P 125°).", "The formation energy is relative to fcc Sr (ferromagnetic in r²SCAN, unlike the real metal; the moments lower that metal by about 8 meV per Sr atom), fcc Pd (ferromagnetic in r²SCAN, unlike the real metal; the moments lower that metal by about 10 meV per Pd atom), black P (measured enthalpies usually start from red P or else from white P, which lies higher) and O₂ molecules.", "Another structure of this formula, one from the Materials Project in space group Pnma, is level with the crystal, and has nearly the same volume.", "No moments survive from a start with parallel spins.", "The band gap is direct, at the zone-boundary point k = (0, 0.5, 0.5). The valence bands are as high at the zone-boundary point k = (0, 1, 0), to within 0.01 eV. Here k is in the reciprocal axes of the conventional cell.", "In our tests on compounds of Rh, Ir, Pd, Pt or Au with oxygen or a halogen, so narrow a gap in r²SCAN was typically 45 to 65% narrower than HSE06's, which may itself be too wide."]}, "run_times": {"relaxation_and_ground_state": ["The learned potential PET-MAD, first guess at the structure, which DFT may not use (22 atoms): 16 s on 4 vCPUs (AMD EPYC).", "r²SCAN single point, 2 runs (22 atoms): 18 s (32 k-points, spin-polarised) and 28 s (135 k-points) on 4 vCPUs (AMD EPYC).", "r²SCAN single point (22 atoms, 192 k-points): 10 s on 16 vCPUs (AMD EPYC).", "r²SCAN relaxation (22 atoms, 72 k-points, 7 steps): 10 s on 16 vCPUs (AMD EPYC).", "r²SCAN single point with band energies, 2 runs (22 atoms, 96 k-points): 12 s (bands at 21 k-points) and 20 s (bands at 97 k-points) on 16 vCPUs (AMD EPYC).", "Together these used 18 vCPU-minutes."]}}